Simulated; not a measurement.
{"formula": "C13H13ClN2O", "space_group": "P-1", "property": "orbital make-up of the electronic states", "method": {"name": "r²SCAN+rVV10, with Löwdin's projections of the states", "program": "our DFT code", "known_error": "In our tests on 61 crystals, our DFT code and VASP agreed within 0.05 eV on a centre and 1 point on a share nine times in ten, but another choice of orbitals often changes a share by 10 to 60% of itself, and typically moves a centre by 0.1 eV, or by 0.3 for an early metal's d and 0.7 for a metal's p."}, "notes": ["Our DFT code projects the states on free atoms' orbitals, made orthogonal by Löwdin's method, and our own script averages over energy, so counts and shares are approximate.", "A shell's centre is the mean energy of the middle 80% of its filled states, over all its element's atoms, and its marks are the means around their 10% and 90% points. Its count includes its share of the bonds, so a formally empty shell has one too.", "Energies are from the valence-band top, and states are counted down to −12 eV. A shell may have gaps between its marks, so its centre is a mean and needn't be a level. Weight in a distant band can pull a mark far out, and the centre too.", "The shares of the highest filled and the lowest empty state are means over any states that are degenerate with them. Those within 0.3 eV can differ, since a flatter band nearby can outweigh that state.", "The rest of the states lies in shells that aren't named, such as most elements' outer s, or in no orbital, as between the atoms."], "caution": "Some of these results are doubtful; see the notes after them.", "values": {"filled_shells": {"C 2p": {"electrons_per_atom": 2.7, "centre_eV": -5.45, "lower_mark_eV": -9.5, "upper_mark_eV": -1.8}, "H 1s": {"electrons_per_atom": 0.6, "centre_eV": -6.66, "lower_mark_eV": -10.0, "upper_mark_eV": -4.0}, "O 2p": {"electrons_per_atom": 5.0, "centre_eV": -4.2, "lower_mark_eV": -7.8, "upper_mark_eV": -1.9}, "N 2p": {"electrons_per_atom": 3.3, "centre_eV": -6.53, "lower_mark_eV": -10.3, "upper_mark_eV": -1.9}, "Cl 3p": {"electrons_per_atom": 5.7, "centre_eV": -1.83, "lower_mark_eV": -2.5, "upper_mark_eV": -1.6}}, "shares_within_0.3_eV_of_the_valence_band_top_percent": {"C 2p": 82, "N 2p": 15, "Cl 3p": 1, "the rest": 1}, "shares_within_0.3_eV_of_the_conduction_band_bottom_percent": {"C 2p": 89, "N 2p": 7, "the rest": 4}, "shares_of_the_highest_filled_state_percent": {"C 2p": 84, "N 2p": 13, "Cl 3p": 2, "the rest": 1}, "shares_of_the_lowest_empty_state_percent": {"C 2p": 87, "N 2p": 8, "Cl 3p": 1, "the rest": 4}}, "structure": {"cell": {"a": 7.29, "b": 9.248, "c": 9.479, "alpha": 112.89, "beta": 106.2, "gamma": 97.26}, "sites": [["C", "2i", 0.0114, 0.0183, 0.2182], ["C", "2i", 0.0309, 0.8407, 0.7798], ["C", "2i", 0.0416, 0.3047, 0.3678], ["C", "2i", 0.129, 0.0173, 0.3644], ["C", "2i", 0.1562, 0.3077, 0.5112], ["C", "2i", 0.1778, 0.873, 0.3642], ["C", "2i", 0.204, 0.1644, 0.513], ["C", "2i", 0.326, 0.1645, 0.6564], ["C", "2i", 0.3443, 0.7376, 0.5112], ["C", "2i", 0.3738, 0.0251, 0.6557], ["C", "2i", 0.46, 0.738, 0.6501], ["C", "2i", 0.4607, 0.1166, 0.201], ["C", "2i", 0.4966, 0.0223, 0.7997], ["H", "2i", 0.0044, 0.4135, 0.3646], ["H", "2i", 0.0044, 0.7208, 0.1256], ["H", "2i", 0.0469, 0.0921, 0.8967], ["H", "2i", 0.1205, 0.8386, 0.891], ["H", "2i", 0.1636, 0.6334, 0.2129], ["H", "2i", 0.2114, 0.4181, 0.6264], ["H", "2i", 0.2829, 0.5474, 0.9558], ["H", "2i", 0.2856, 0.6278, 0.397], ["H", "2i", 0.386, 0.275, 0.7709], ["H", "2i", 0.3671, 0.1187, 0.0912], ["H", "2i", 0.4432, 0.5996, 0.8963], ["H", "2i", 0.4442, 0.8619, 0.0907], ["H", "2i", 0.4926, 0.6258, 0.6461], ["O", "2i", 0.3112, 0.6078, 0.8967], ["N", "2i", 0.1101, 0.733, 0.2289], ["N", "2i", 0.2983, 0.8785, 0.5087], ["Cl", "2i", 0.2577, 0.4134, 0.1066]], "relaxed_in": "r²SCAN+rVV10", "starting_structure": "a measured one from the Crystallography Open Database"}, "ground_state": {"method": "r²SCAN+rVV10", "program": "our DFT code", "energy_above_hull_meV_per_atom": 169, "magnetic_order": "none"}, "notes_on_the_results": {"notes": ["What a shell has below the lowest energy that is counted, as in the 2s bands of N, O and F, is left out, so its count can be short. That limit may run through a band here, so the marks and centres of N 2p may depend on it.", "The remaining notes are on the crystal's structure and ground state.", "In our tests on crystals of molecules, so narrow a gap in r²SCAN+rVV10 was typically 25 to 40% narrower than HSE06's, which may itself be too narrow."]}, "run_times": {"this_property": ["Our DFT code, r²SCAN+rVV10 single point with density of states (60 atoms, 36 k-points, 441-point k-mesh for the density of states): 2.6 min on 16 vCPUs (AMD EPYC)."]}}